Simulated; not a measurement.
{"formula": "Ta3CoB7", "space_group": "Cmcm", "property": "Bader charges", "method": {"name": "r²SCAN, with Bader's analysis of the density", "program": "our DFT code", "known_error": "In our tests on over 100 crystals, our DFT code's and VASP's mean charges of an element differed by 0.01 e in the median, and by about 0.3 e at most, in perchlorates, where our DFT code's match a calculation with all the electrons."}, "notes": ["Sites are numbered by element in the order of the structure's list, and are given only where an element's atoms differ by 0.05 e or more.", "A Bader charge is not an oxidation state: in a salt it's usually smaller, and in an alloy it also counts how the atoms share the space.", "Our own script averages the atoms' charges, and gives any maximum of the density on a bond between two like atoms of a non-metal or metalloid to those atoms.", "Electrons between the atoms, as in an electride, count as an atom's unless the density has a maximum there.", "The values leave out spin–orbit coupling.", "The remaining notes are on the crystal's structure and ground state.", "r²SCAN puts the magnetic metals Cr, Fe and Co too low in energy beside many of their compounds, so one that has been made can seem unstable, most of all where that element is among its competing phases."], "structure": {"cell": {"a": 3.163, "b": 14.301, "c": 8.706}, "sites": [["Ta", "4c", 0, 0.2481, 0.25], ["Ta", "8f", 0, 0.1071, 0.5547], ["Co", "4c", 0, 0.0498, 0.25], ["B", "4c", 0, 0.4295, 0.25], ["B", "8f", 0, 0.2727, 0.5329], ["B", "8f", 0, 0.3674, 0.651], ["B", "8f", 0, 0.4858, 0.5943]], "relaxed_in": "r²SCAN", "starting_structure": "a calculated one from the Alexandria database"}, "values": {"mean_charges_e": {"Ta": 1.57, "Co": 0.2, "B": -0.7}, "charges_of_unlike_sites_e": {"Ta1": 1.49, "Ta2": 1.61, "B1": -0.96, "B2": -0.78, "B3": -0.59, "B4": -0.6}, "mean_basin_volumes_Å3": {"Ta": 11.7, "Co": 8.7, "B": 7.8}}, "ground_state": {"method": "r²SCAN", "program": "our DFT code", "energy_above_hull_meV_per_atom": 79, "magnetic_order": "none"}, "run_times": {"this_property": ["Our DFT code, r²SCAN single point with Bader charges (22 atoms, 540 k-points): 27 s on 16 vCPUs (AMD EPYC)."]}}